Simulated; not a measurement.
{"formula": "TiCoSb", "space_group": "F-43m", "property": "relaxed structure and ground state", "method": {"name": "RPBE", "program": "dft", "in_general": "The crystal is relaxed with density functional theory in a plane-wave PAW code, using RPBE, a GGA functional, with spin. DFT starts from a learned potential's guess (PET-MAD or PET-OMat) where that lies near the starting structure, and from the starting structure too where the guess goes far. A few collinear magnetic orders are tried wherever a moment survives, and the relaxation keeps the starting symmetry unless such an order lowers it. All this is at 0 K, for perfectly ordered crystals, without zero-point energy, spin–orbit coupling, a Hubbard U or long-range dispersion forces."}, "values": {"volume_Å3_per_atom": 17.44, "density_g_per_cm3": 7.25, "formation_energy_eV_per_atom": -0.618, "band_gap_eV": 1.05, "least_direct_gap_eV": 1.68, "magnetic_order": "none"}, "structure": {"cell": {"a": 5.937}, "sites": [["Ti", "4a", 0, 0, 0], ["Co", "4c", 0.25, 0.25, 0.25], ["Sb", "4b", 0.5, 0.5, 0.5]], "relaxed_in": "RPBE", "starting_structure": "a calculated one from the Materials Project", "before_relaxation": {"space_group": "F-43m", "cell": {"a": 5.857}, "sites": [["Ti", "4a", 0, 0, 0], ["Co", "4c", 0.25, 0.25, 0.25], ["Sb", "4b", 0.5, 0.5, 0.5]]}}, "notes_on_the_results": {"notes": ["Relaxed TiCoSb: space group F-43m, 3 atoms in the primitive cell, 17.44 Å³ per atom, 7.25 g/cm³", "Neighbours: Ti has 4 Co at 2.57 Å and 6 Sb at 2.97 Å. Co has 4 Ti at 2.57 Å and 4 Sb at 2.57 Å. Sb has 4 Co at 2.57 Å and 6 Ti at 2.97 Å.", "Formation energy: −0.618 eV per atom, from hcp Ti (space group P6_3/mmc), ferromagnetic hcp Co (space group P6_3/mmc) and rhombohedral Sb (space group R-3m).", "Magnetism: no moments survive from a start with parallel spins.", "Band gap (RPBE): 1.05 eV, indirect, from Γ to X. The least direct gap is 1.68 eV, at a point near k = (0.21, 0.21, 0). Here k is in the reciprocal axes of the conventional cell."]}, "run_times": {"this_calculation": ["RPBE single point, 2 runs (3 atoms): 4 s (9×9×9 k-mesh) and 5 s (6×6×6 k-mesh, spin-polarised) on 4 vCPUs (AMD EPYC).", "RPBE relaxation (3 atoms, 6×6×6 k-mesh, 5 steps): 5 s on 4 vCPUs (AMD EPYC).", "RPBE single point with band energies, 2 runs (3 atoms, 6×6×6 k-mesh): 3 s (bands at 15 k-points) and 4 s (bands at 46 k-points) on 4 vCPUs (AMD EPYC).", "Together these used 84 vCPU-seconds."]}}